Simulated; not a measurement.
{"formula": "Sr2LaPt", "space_group": "P4/nmm", "property": "orbital make-up of the electronic states", "method": {"name": "r²SCAN, with Löwdin's projections of the states", "program": "our DFT code", "known_error": "In our tests on 61 crystals, our DFT code and VASP agreed within 0.05 eV on a centre and 1 point on a share nine times in ten, but another choice of orbitals often changes a share by 10 to 60% of itself, and typically moves a centre by 0.1 eV, or by 0.3 for an early metal's d and 0.7 for a metal's p."}, "notes": ["Our DFT code projects the states on free atoms' orbitals, made orthogonal by Löwdin's method, and our own script averages over energy, so counts and shares are approximate.", "A shell's centre is the mean energy of the middle 80% of its filled states, over all its element's atoms, and its marks are the means around their 10% and 90% points. Its count includes its share of the bonds, so a formally empty shell has one too.", "Energies are from the Fermi level, and states are counted down to −12 eV, or −17 for La 5d. A shell may have gaps between its marks, so its centre is a mean and needn't be a level. Weight in a distant band can pull a mark far out, and the centre too.", "Densities of states are of both spins, and are converged to about 5%, except beside narrow peaks and in dips. Those at the Fermi level are averaged over about 0.1 eV, so beside a steep edge they take in its tail.", "The rest of the states lies in shells that aren't named, such as most elements' outer s, or in no orbital, as between the atoms. Most metals' empty p shells aren't projected on, so their neighbours' counts and shares take in part of that weight.", "The empty d shell of Sr is projected on for the shares, and not for the counts.", "The d shells of Sr and La are wide enough to take in part of the neighbours' states, so their weight in the filled states and at the Fermi level can be too high.", "The f shell of La is empty in the free atom, so its count is mixed in from other states, and its weight in the filled states and at the Fermi level depends much on the projection.", "These states are calculated without spin–orbit coupling, which would split Pt 5d."], "values": {"filled_shells": {"La 5d": {"electrons_per_atom": 2.1, "centre_eV": -2.7, "lower_mark_eV": -4.3, "upper_mark_eV": -0.4}, "La 4f": {"electrons_per_atom": 0.2, "centre_eV": -2.67, "lower_mark_eV": -3.8, "upper_mark_eV": -0.3}, "Pt 5d": {"electrons_per_atom": 9.0, "centre_eV": -3.58, "lower_mark_eV": -4.1, "upper_mark_eV": -3.1}}, "mean_states_per_eV_per_atom_in_ranges_from_the_fermi_level": {"−1.5 to 0 eV": 0.59, "−0.3 to 0 eV": 0.63, "0 to 0.3 eV": 1.06, "0 to 1.5 eV": 1.45}, "shares_at_the_fermi_level_percent": {"Sr 4d": 54, "La 5d": 19, "La 4f": 2, "Pt 5d": 1, "the rest": 24}}, "structure": {"origin_choice": 2, "cell": {"a": 4.224, "c": 18.621}, "sites": [["Sr", "2c", 0.25, 0.25, 0.0845], ["Sr", "2c", 0.25, 0.25, 0.7454], ["La", "2c", 0.25, 0.25, 0.4244], ["Pt", "2c", 0.25, 0.25, 0.5837]], "relaxed_in": "r²SCAN", "starting_structure": "a calculated one from the Alexandria database"}, "ground_state": {"method": "r²SCAN", "program": "our DFT code", "energy_above_hull_meV_per_atom": 10, "magnetic_order": "none"}, "notes_on_the_results": {"notes": ["Within 1.5 eV of the Fermi level the density of states, per eV and atom and averaged over about 0.1 eV, is highest (2.29) at +1.05 eV. It stays above half of that from +0.38 to +1.48 eV. Within 1.5 eV of the Fermi level it is lowest (0.41) at −1.45 eV."]}, "run_times": {"this_property": ["Our DFT code, r²SCAN single point with density of states, 2 runs (8 atoms, 243 k-points, 1,024-point k-mesh for the density of states): 20 s each on 16 vCPUs (AMD EPYC).", "Of these, the runs added for the analysis of the shells (methods run: r²SCAN) used 5.3 vCPU-minutes.", "Of these, the runs added for the analysis of the Fermi level (methods run: r²SCAN) used 5.3 vCPU-minutes.", "A calculation may also rest on runs that weren't added for it."]}}